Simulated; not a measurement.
{"formula": "CaH4P2O8", "space_group": "P-1", "property": "band gap under pressure", "method": {"name": "r²SCAN, from cells of slightly less and more volume with the shape and atoms relaxed, at 0 K", "program": "dft", "known_error": "In our tests of r²SCAN on nine mostly stiff crystals without moments, the gap's dE/d ln V was on average 1.0 eV from the measured one and its dE/dP 7 meV per GPa, though a soft crystal's error per GPa can be many times that."}, "notes": ["The remaining notes are on the crystal's structure and ground state.", "The gap in r²SCAN is typically 20 to 30% too narrow, by our tests."], "caution": "The crystal's structure or ground state is in some doubt; see the notes after the results.", "structure": {"cell": {"a": 5.539, "b": 8.034, "c": 8.008, "alpha": 102.4, "beta": 105.17, "gamma": 100.3}, "sites": [["Ca", "2i", 0.1976, 0.8483, 0.4728], ["H", "1a", 0, 0, 0], ["H", "1e", 0.5, 0.5, 0], ["H", "2i", 0.0979, 0.6847, 0.7991], ["H", "2i", 0.1406, 0.5342, 0.1856], ["H", "2i", 0.4564, 0.1625, 0.0477], ["P", "2i", 0.2261, 0.2057, 0.2842], ["P", "2i", 0.4298, 0.7418, 0.1597], ["O", "2i", 0.0718, 0.0809, 0.36], ["O", "2i", 0.0822, 0.3651, 0.2798], ["O", "2i", 0.1921, 0.1157, 0.0848], ["O", "2i", 0.151, 0.6515, 0.1627], ["O", "2i", 0.4128, 0.3945, 0.8518], ["O", "2i", 0.3758, 0.7966, 0.9789], ["O", "2i", 0.5051, 0.2833, 0.3886], ["O", "2i", 0.4712, 0.1013, 0.6792]], "relaxed_in": "r²SCAN", "starting_structure": "a calculated one from the Materials Project"}, "values": {"gap_slope_with_pressure_meV_per_GPa": 134, "gap_slope_with_log_volume_eV": -2.58, "least_direct_gap_slope_with_log_volume_eV": -2.54, "hydrostatic_bulk_modulus_GPa": 19.3}, "ground_state": {"method": "r²SCAN", "program": "dft", "energy_above_hull_meV_per_atom": 63, "band_gap_eV": 5.9, "magnetic_order": "none"}, "notes_on_the_results": {"notes": ["With 2% less and more volume (steps of 0.02 in ln V), and the shape and atoms relaxed, the pressure changes by +0.42 and −0.36 GPa, which is a bulk modulus of 19.3 GPa. Each 1% of volume changes a by 0.21%, b by 0.46% and c by 0.10%, and the angles too.", "The r²SCAN gap changes by +50 meV when squeezed and by −53 meV when stretched, so dE/d ln V is −2.58 eV and dE/dP is 133.8 meV per GPa.", "The least direct gap changes by +50 meV when squeezed and by −52 meV when stretched, so its dE/d ln V is −2.54 eV and its dE/dP is 131.9 meV per GPa.", "The remaining notes are on the crystal's structure and ground state.", "The crystal's relaxation moved far from the starting structure.", "The crystal lies 63 meV per atom above another structure of this formula, one from the Materials Project in space group P-1 too but with its atoms arranged differently."]}, "run_times": {"this_property": ["r²SCAN relaxation in a fixed cell, 11 runs (30 atoms, 140 k-points): from 23 s (2 steps) to 70 s (7 steps) on 16 vCPUs (AMD EPYC), summing to 7.8 min.", "r²SCAN single point with band energies, 3 runs (30 atoms, 36 k-points, bands at 73 k-points): 12 to 15 s each on 16 vCPUs (AMD EPYC), summing to 39 s.", "Together these used 2.3 vCPU-hours."]}}